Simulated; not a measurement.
{"formula": "Y4Hf3O12", "space_group": "P-1", "property": "point defect", "of": {"defect": "Mg on Y's site", "site": ["Y", "2i", 0.1139, 0.1332, 0.4016]}, "method": {"name": "DD-RSH-CAM supercell at one k-point, with the atoms held where r²SCAN left them after a search in PBEsol, and corrected for its size", "program": "VASP 6.6.1, with our DFT code for the band gap and the permittivities, and pydefect 0.10.1 for the correction", "known_error": "Four deep acceptors' levels were 0.4 to 1.2 eV deeper than measured."}, "notes": ["VASP then ran DD-RSH-CAM on four of the defect's structures and on the perfect cell, with the atoms held. Those are the states that were stable in r²SCAN or might become so, and the hybrid hasn't tested any other charge. The valence-band top is the perfect cell's highest level, moved by r²SCAN's step from its k-point to the true top, and the gap of 7.4 eV is DD-RSH-CAM's by our DFT code. These values leave out spin–orbit coupling, which hardly changes the ground state's gap. DD-RSH-CAM's share of exact exchange falls from 100% at short range to 24% at long range, which is the inverse of the crystal's electronic permittivity, and is half way between at 0.3 Å. Where a band edge is made of d levels whose shell isn't full, DD-RSH-CAM's gap can be far too wide: by 1 to 3 eV in the monoxides from MnO to NiO (Liu et al., 2020, J. Phys.: Condens. Matter 32, 015502). In our tests it is 0.7 eV too wide in TiO₂, whose shell is empty, and in LiCoO₂, whose cobalt has no moment, it is 6.5 eV where HSE06 gives 4.2.", "This Mg has no valence electron left to give once the defect's charge is −1, so at +1 the further holes are on the host's atoms. Only the nearest neighbours are listed, so longer bonds may be left out.", "The remaining notes are on the crystal's structure and ground state.", "The gap in r²SCAN is typically 20 to 30% too narrow, by our tests."], "caution": "Some of these results are doubtful; see the notes after them.", "structure": {"cell": {"a": 6.336, "b": 6.432, "c": 12.714, "alpha": 99.26, "beta": 99.21, "gamma": 99.31}, "sites": [["Y", "2i", 0.1139, 0.1332, 0.4016], ["Y", "2i", 0.1909, 0.3888, 0.6822], ["Y", "2i", 0.2045, 0.3902, 0.1815], ["Y", "2i", 0.358, 0.6951, 0.9483], ["Hf", "2i", 0.1073, 0.1426, 0.9055], ["Hf", "2i", 0.3525, 0.6708, 0.4476], ["Hf", "2i", 0.4911, 0.9929, 0.7467], ["O", "2i", 0.0647, 0.8337, 0.9622], ["O", "2i", 0.0698, 0.4129, 0.8426], ["O", "2i", 0.0916, 0.8182, 0.4615], ["O", "2i", 0.0952, 0.4338, 0.343], ["O", "2i", 0.1796, 0.0545, 0.7165], ["O", "2i", 0.1851, 0.0328, 0.2039], ["O", "2i", 0.3132, 0.402, 0.028], ["O", "2i", 0.3287, 0.423, 0.534], ["O", "2i", 0.4223, 0.076, 0.9046], ["O", "2i", 0.4263, 0.7005, 0.2944], ["O", "2i", 0.4273, 0.6835, 0.7783], ["O", "2i", 0.476, 0.1161, 0.4106]], "relaxed_in": "r²SCAN", "starting_structure": "a guess, made by putting other elements into another crystal's structure, and relaxing or resizing it with learned potentials"}, "values": {"host_band_gap_eV": 7.37, "stable_charges": [1, 0, -1], "transition_levels": [{"charges": "+1/0", "above_valence_band_eV": 1.95, "below_conduction_band_eV": 5.42}, {"charges": "0/-1", "above_valence_band_eV": 2.21, "below_conduction_band_eV": 5.16}]}, "ground_state": {"method": "r²SCAN", "program": "our DFT code", "energy_above_hull_meV_per_atom": 10, "magnetic_order": "none"}, "notes_on_the_results": {"notes": ["Charges from +3 to −1 were calculated, in a supercell of 114 atoms whose images lie 9.7 Å apart. There, at one mean-value k-point, away from Γ, VASP relaxed 16 defect structures with PBEsol, and then, with r²SCAN, the best at each charge that the defect held. A relaxation stops, often at its first step in the second functional, once it is predicted to gain under 4 meV more in the first or 8 meV in the second, and that gain is counted. One that runs out of steps may have up to 50 meV left. The size correction (after Kumagai and Oba) uses a static permittivity of 17 to 21 by axis. Of three sites it is on the one that is lowest at a charge of −1, by 0.16 and 0.18 eV in PBEsol. Its other charges were started only there, and on another site its levels may differ. Of the four sites that Y has, only three were calculated.", "As the Fermi level rises through the gap, the defect's charge goes from +1 to 0, then −1. (+1/0) lies 1.95 eV above the valence-band top and 5.42 eV below the conduction-band bottom. (0/−1) lies 2.21 eV above the valence-band top and 5.16 eV below the conduction-band bottom.", "Counting from the valence-band top, the study from r²SCAN's energies, in HSE06's gap of 6.1 eV, has (+1/0) unsettled at 0.81 eV; (0/−1) at 1.31 eV. That puts (0/−1) 4.81 eV below HSE06's conduction-band bottom. That study's energy at a charge of 0 isn't plain r²SCAN's, whose self-interaction tends to spread a carrier. The trapped hole's energy is taken from its orbital, as calculated in the same structure without that carrier.", "At a charge of −1, it has 6 O at 2.07 to 2.43 Å, where Y had 7 O at 2.20 to 2.62 Å (of which 1 O is now 3.09 Å away). At a charge of 0, with one unpaired electron and 79% of the atoms' spin on one O, it has 6 O at 2.07 to 2.33 Å, where Y had 7 O at 2.20 to 2.62 Å (of which 1 O is now 3.08 Å away), and lies 0.3 Å off the site. At a charge of +1, it has 6 O at 2.01 to 2.47 Å, where Y had 7 O at 2.20 to 2.62 Å (of which 1 O is now 2.97 Å away), and lies 0.3 Å off the site, and one O atom has moved 0.8 Å off its site, and two O have formed a bond of 1.52 Å.", "At a charge of +1, DD-RSH-CAM leaves a force of 1.3 eV/Å, net of any in the perfect cell, on an atom, so that state might gain up to some tenths of an eV by relaxing. With self-interaction taken out, the study in r²SCAN traps a hole 1.31 eV from the valence-band top, at a charge of 0. Methods can differ by half an eV or more on such a carrier, even on one structure.", "In the study in r²SCAN, the last hole at a charge of +1 is bound hardly more deeply, if at all, than one that traps itself in the perfect crystal, which gains 0.72 eV with its self-interaction avoided. So it may belong or pass to the host, and that charge may not be stable.", "The remaining notes are on the crystal's structure and ground state.", "The crystal lies 10 meV per atom above another structure of this formula, one from our own calculations in space group P-1 too but with its atoms arranged differently."]}, "run_times": {"this_property": ["Our DFT code, r²SCAN DFPT permittivity and Born charges with their ground state (38 atoms, 24 k-points, further k-points of its own for the field's response): 34 s on 16 vCPUs (AMD EPYC).", "Our DFT code, RPA@r²SCAN dielectric matrix at one q-point with its ground state (38 atoms, 2 k-points, 2,066 empty bands, 150 eV screening cutoff): 2.9 min on 16 vCPUs (Intel Xeon).", "Our DFT code, DD-RSH-CAM single point (38 atoms, 12 k-points): 3.6 min on 16 vCPUs (AMD EPYC).", "Our DFT code, DD-RSH-CAM's screened stand-in single point with band energies (38 atoms, 12 k-points, bands at 6 k-points): 5.8 min on 16 vCPUs (AMD EPYC).", "Our DFT code, r²SCAN single point (38 atoms, 24 k-points): 10 s on 16 vCPUs (AMD EPYC).", "Our DFT code, HSE06 single point with band energies (38 atoms, 12 k-points, bands at 6 k-points): 7.8 min on 16 vCPUs (AMD EPYC).", "Our DFT code, r²SCAN single point with band energies (38 atoms, 50 k-points, bands at 4 k-points): 20 s on 16 vCPUs (Intel Xeon).", "Our DFT code, r²SCAN DFPT Γ-point phonons, permittivity and Born charges with their ground state (38 atoms, 24 k-points, further k-points of its own for the field's response): 3.6 min on 16 vCPUs (AMD EPYC).", "pydefect, finite-size charge corrections, 27 runs: 2 to 7 s each on 4 vCPUs (AMD EPYC), summing to 76 s.", "Its runs, timed or not, include those on the perfect crystal, and the semilocal search for the defect's structures."]}}